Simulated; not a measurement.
{"formula": "LiCa2Pt4Si3", "space_group": "P-4m2", "property": "plasma frequency and Fermi velocity", "method": {"name": "r²SCAN", "program": "The DFT code and BoltzTraP2 26.3.1", "known_error": "In our tests on 28 metals, its plasma frequencies missed the measured ones by 13% in the median and were mostly too high, most of all in the magnets Fe and FeSn, at 1.7 and 2.6 times the measured."}, "notes": ["BoltzTraP2 interpolated the bands from 300 irreducible k-points. The sums over the Fermi surface are at 300 K, without spin–orbit coupling. The plasma frequency is Drude's, unscreened. All electrons are taken to have one mean free path λ, which isn't calculated. Correlations that make electrons heavier are left out."], "structure": {"cell": {"a": 4.157, "c": 10.022}, "sites": [["Li", "1a", 0, 0, 0], ["Ca", "2g", 0, 0.5, 0.2443], ["Pt", "1c", 0.5, 0.5, 0.5], ["Pt", "1d", 0, 0, 0.5], ["Pt", "2g", 0, 0.5, 0.8666], ["Si", "1b", 0.5, 0.5, 0], ["Si", "2g", 0, 0.5, 0.6311]], "relaxed_in": "r²SCAN", "starting_structure": "a calculated one from the Alexandria database"}, "values": {"plasma_frequency_eV": 4.38, "rms_fermi_velocity_1e5_m_per_s": 5.19, "resistivity_times_mean_free_path_1e-16_ohm_m2": 13.9, "lowest_plasma_frequency_eV": 3.29, "highest_plasma_frequency_eV": 4.84, "resistivity_times_mean_free_path_along_best_axis_1e-16_ohm_m2": 11.1, "resistivity_times_mean_free_path_along_worst_axis_1e-16_ohm_m2": 28.6}, "ground_state": {"method": "r²SCAN", "program": "dft", "energy_above_hull_meV_per_atom": 0, "magnetic_order": "none"}, "notes_on_the_results": {"notes": ["The plasma frequency is 4.84 eV in the ab plane and 3.29 along c, with a root mean square of 4.38. On their own k-mesh, these sums have 0.47 states per eV and atom at the Fermi level.", "The resistivity times λ is 11.1 × 10⁻¹⁶ Ω m² in the ab plane and 28.6 along c, with a harmonic mean of 13.9."]}, "run_times": {"this_property": ["r²SCAN single point with band energies (10 atoms, 256 k-points, bands at 56 k-points): 29 s on 4 vCPUs (Intel Xeon).", "r²SCAN single point with band energies, 4 runs (10 atoms, 256 k-points): from 19 s (bands at 126 k-points) to 23 s (bands at 320 k-points) on 16 vCPUs (Intel Xeon), summing to 82 s.", "BoltzTraP2, band interpolation and Boltzmann transport, 3 runs (10 atoms, 8 bands): from 5 s (126 irreducible k-points) to 7 s (300 irreducible k-points) on 4 vCPUs (AMD EPYC), summing to 18 s.", "Together these used 25 vCPU-minutes."]}}